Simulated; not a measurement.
{"formula": "BaPt4As6", "space_group": "C2/c", "property": "band gap under pressure", "method": {"name": "r²SCAN, from cells of slightly less and more volume with the shape and atoms relaxed, at 0 K", "program": "dft", "known_error": "In our tests of r²SCAN on nine mostly stiff crystals without moments, the gap's dE/d ln V was on average 1.0 eV from the measured one and its dE/dP 7 meV per GPa, though a soft crystal's error per GPa can be many times that."}, "notes": ["The slopes leave out spin–orbit coupling, which can change them."], "caution": "The crystal's structure or ground state is in some doubt; see the notes after the results.", "values": {"gap_slope_with_pressure_meV_per_GPa": 11.0, "gap_slope_with_log_volume_eV": -1.37, "least_direct_gap_slope_with_log_volume_eV": -2.02, "hydrostatic_bulk_modulus_GPa": 124}, "structure": {"cell": {"a": 8.756, "b": 8.383, "c": 12.067, "beta": 90.7}, "sites": [["Ba", "4e", 0, 0.1029, 0.25], ["Pt", "4a", 0, 0, 0], ["Pt", "4b", 0, 0.5, 0], ["Pt", "8f", 0.2144, 0.2071, 0.7503], ["As", "8f", 0.1143, 0.4787, 0.6916], ["As", "8f", 0.1319, 0.2461, 0.9458], ["As", "8f", 0.2496, 0.3722, 0.4447]], "relaxed_in": "r²SCAN", "starting_structure": "a calculated one from the Materials Project"}, "ground_state": {"method": "r²SCAN", "program": "dft", "energy_above_hull_meV_per_atom": 0, "band_gap_eV": 0.39, "band_gap_with_spin_orbit_eV": 0.44, "magnetic_order": "none"}, "notes_on_the_results": {"notes": ["With 1% less and more volume (steps of 0.01 in ln V), and the shape and atoms relaxed, the pressure changes by +1.27 and −1.21 GPa, which is a bulk modulus of 124 GPa. Each 1% of volume changes a by 0.37%, b by 0.29% and c by 0.34%, and the angles too.", "The r²SCAN gap changes by +14 meV when squeezed and by −14 meV when stretched, so dE/d ln V is −1.37 eV and dE/dP is 11.0 meV per GPa.", "The least direct gap changes by +20 meV when squeezed and by −20 meV when stretched, so its dE/d ln V is −2.02 eV and its dE/dP is 16.3 meV per GPa.", "The remaining notes are on the crystal's structure and ground state.", "In r²SCAN, a gap as narrow as this crystal's is often half the real one, or less."]}, "run_times": {"this_property": ["r²SCAN relaxation in a fixed cell, 7 runs (22 atoms, 96 k-points): from 18 s (1 step) to 44 s (4 steps) on 16 vCPUs (AMD EPYC), summing to 4.2 min.", "r²SCAN single point with band energies, 3 runs (22 atoms, bands at 51 k-points): from 20 s (50 k-points) to 28 s (75 k-points) on 16 vCPUs (AMD EPYC), summing to 73 s.", "Together these used 87 vCPU-minutes."]}}